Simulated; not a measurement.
{"formula": "Ba2SeS", "space_group": "R-3m", "property": "point defect", "of": {"defect": "interstitial S"}, "method": {"name": "HSE06 supercell at one k-point, with the atoms held where r²SCAN+rVV10 left them after a search in PBEsol, and corrected for its size", "program": "VASP 6.6.1, with our DFT code for the band gap and the permittivities, and pydefect 0.10.1 for the correction"}, "notes": ["Charges from +2 to −2 were calculated, in a supercell of 48 atoms whose images lie 12.2 Å apart. There, at one mean-value k-point, away from Γ, VASP relaxed 18 defect structures with PBEsol, and then, with r²SCAN+rVV10, the best at each charge that the defect held. A relaxation stops, often at its first step in the second functional, once it is predicted to gain under 4 meV more in the first or 8 meV in the second, and that gain is counted. One that runs out of steps may have up to 50 meV left. The size correction (after Kumagai and Oba) uses a static permittivity of 12.3 to 12.4 by axis.", "VASP then ran HSE06 on six of the defect's structures and on the perfect cell, with the atoms held. Those are the states that were stable in r²SCAN or might become so, and the hybrid hasn't tested any other charge. The valence-band top is the perfect cell's highest level, moved by r²SCAN's step from its k-point to the true top, and the gap of 2.9 eV is HSE06's by our DFT code.", "Only its likeliest places were calculated, so a lower one may have been missed. Only the nearest neighbours are listed, so longer bonds may be left out.", "The remaining notes are on the crystal's structure and ground state.", "The gap in r²SCAN+rVV10 is typically 20 to 30% too narrow, by our tests."], "caution": "Some of these results are doubtful; see the notes after them.", "structure": {"cell": {"a": 4.595, "c": 22.526}, "sites": [["Ba", "6c", 0, 0, 0.2473], ["Se", "3a", 0, 0, 0], ["S", "3b", 0, 0, 0.5]], "relaxed_in": "r²SCAN+rVV10", "starting_structure": "a calculated one from the Alexandria database"}, "values": {"host_band_gap_eV": 2.9, "stable_charges": [2, 0, -2], "further_charges_may_be_stable": true, "transition_levels": [{"charges": "+2/0", "above_valence_band_eV": 0.27, "below_conduction_band_eV": 2.63}, {"charges": "0/-2", "above_valence_band_eV": 2.62, "below_conduction_band_eV": 0.28}]}, "ground_state": {"method": "r²SCAN+rVV10", "program": "our DFT code", "energy_above_hull_meV_per_atom": 4, "magnetic_order": "none"}, "notes_on_the_results": {"notes": ["As the Fermi level rises through the gap, the defect's charge goes from +2 to 0, then −2. (+2/0) lies 0.27 eV above the valence-band top and 2.63 eV below the conduction-band bottom. It takes more than one electron at once, but there the charge +1 lies 0.10 eV higher, so near that a negative U isn't shown. (0/−2) lies 2.62 eV above the valence-band top and 0.28 eV below the conduction-band bottom. It takes more than one electron at once (negative U), and there the charge −1 lies 0.38 eV higher.", "Counting from the valence-band top, the study from r²SCAN+rVV10's energies, in the same gap, has (+2/0) at 0.34 eV; (0/−2) at 2.54 eV.", "At a charge of −2, it has 4 Ba at 2.82 Å, 1 Se at 3.22 Å and 3 S at 3.24 Å. At a charge of 0, it has 1 S at 2.08 Å, and one S atom has moved 0.9 Å away from it. At a charge of +2, it has 3 Se at 2.44 to 2.57 Å and 1 Ba at 2.86 Å.", "That near the valence-band top, and at so high a charge, (+2/0) may not lie in the gap at all, given the error of the correction for the cell's size. That near the conduction-band bottom, and at so high a charge, (0/−2) may not lie in the gap at all, given the error of the correction for the cell's size.", "HSE06 often makes so wide a gap too narrow, by a few tenths of an eV or, in the widest, by over 2 eV, so levels may lie further from one edge or both than is given, and one just inside the true gap may be missed."], "on_the_method": {"known_error": "This sort of defect wasn't checked systematically, but donors' levels deeper than 0.1 eV were 0.3 eV from measured ones on average, and anion vacancies' 0.5 eV."}}, "run_times": {"this_property": ["Our DFT code, r²SCAN single point, 2 runs (4 atoms): 4 s (64 k-points) and 5 s (256 k-points) on 4 vCPUs (AMD EPYC).", "Our DFT code, r²SCAN single point with band energies, 2 runs (4 atoms, 64 k-points): 5 s (bands at 9 k-points) and 6 s (bands at 48 k-points) on 4 vCPUs (AMD EPYC).", "Our DFT code, HSE06 single point (4 atoms, 64 k-points): 10 s on 16 vCPUs (Intel Xeon).", "Our DFT code, r²SCAN single point with band energies (4 atoms, 196 k-points, bands at 4 k-points): 10 s on 4 vCPUs (Intel Xeon).", "Our DFT code, r²SCAN DFPT Γ-point phonons, permittivity and Born charges with their ground state (4 atoms, 108 k-points, further k-points of its own for the field's response): 57 s on 4 vCPUs (Intel Xeon).", "pydefect, finite-size charge corrections, 30 runs: 1 to 3 s each on 4 vCPUs (AMD EPYC), summing to 60 s.", "Its runs, timed or not, include those on the perfect crystal, and the semilocal search for the defect's structures."]}}